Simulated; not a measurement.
{"formula": "Zn2CrN3", "space_group": "Cmc2_1", "property": "dielectric response", "method": {"name": "PBEsol+U (U = 2.8 eV on Cr) perturbation theory, at 0 K", "program": "dft", "known_error": "In our tests of PBEsol on magnetic insulators, nearly all with a U, the electronic permittivity was typically 17% above the measured one (17 crystals, whose mean errors ran from 5 to 40%), and the static one typically 15% off, mostly too high, and at worst by about 43% (19, many measured at room temperature)."}, "notes": ["HSE06, or a U, can also open a gap in a crystal that is really a metal, and an insulator's response then doesn't apply to it.", "The remaining notes are on the crystal's structure and ground state.", "r²SCAN can give a metal moments that are too large, or that the real one lacks, and can choose the wrong order."], "caution": "Some of these results are doubtful; see the notes after them.", "structure": {"cell": {"a": 9.479, "b": 5.532, "c": 5.164}, "sites": [["Zn", "8b", 0.1638, 0.1659, 0], ["Cr", "4a", 0, 0.3333, 0.4866], ["N", "4a", 0, 0.3598, 0.8442], ["N", "8b", 0.1535, 0.183, 0.3928]], "relaxed_in": "r²SCAN", "starting_structure": "a calculated one from the Materials Project"}, "values": {"static_permittivity": null, "electronic_permittivity": null, "ionic_permittivity": null, "refractive_index": null, "principal_refractive_indices": null, "birefringence": null, "reflectance_below_the_gap": null, "electronic_polarisability_Å3_per_formula_unit": null, "static_permittivity_tensor": null, "electronic_permittivity_tensor": null, "born_charges_e": null, "infrared_active_frequencies_cm-1": null, "permittivity_that_each_adds": null, "other_optical_frequencies_cm-1": null, "highest_polar_longitudinal_frequency_cm-1": null}, "ground_state": {"method": "r²SCAN", "program": "dft", "energy_above_hull_meV_per_atom": 42, "magnetic_order": "ferromagnetic"}, "notes_on_the_results": {"notes": ["No permittivity is given. In r²SCAN the gap is under 0.3 eV, so the crystal was relaxed again in PBEsol+U, with a U of 2.8 eV on Cr. These results are for that crystal, and the structure that is given is the one from which it began. The new cell is 0.8% smaller. In PBEsol+U the crystal has no gap, so it screens a steady field completely.", "The crystal has no gap in r²SCAN, and a separate run found one of 1.18 eV in HSE06.", "The remaining notes are on the crystal's structure and ground state.", "The ground state's bands, in r²SCAN, touch or overlap only slightly, and that functional can close a real gap."]}, "run_times": {"this_property": ["r²SCAN+U single point, 4 runs (12 atoms, spin-polarised): from 10 s (36 k-points, light settings) to 14 s (72 k-points) on 4 vCPUs (Intel Xeon), summing to 47 s.", "r²SCAN+U single point (12 atoms, 672 k-points, spin-polarised): 13 s on 16 vCPUs (AMD EPYC).", "r²SCAN+U search for the lowest filling of the orbitals, 2 runs (12 atoms, 3×3×3 k-mesh, spin-polarised, light settings): 22 to 25 s each on 4 vCPUs (Intel Xeon).", "r²SCAN+U relaxation (12 atoms, 288 k-points, spin-polarised, 6 steps): 34 s on 16 vCPUs (Intel Xeon).", "PBEsol+U single point, 4 runs (12 atoms, spin-polarised): from 8 s (36 k-points, light settings) to 15 s (72 k-points) on 4 vCPUs (Intel Xeon), summing to 44 s.", "PBEsol+U single point (12 atoms, 672 k-points, spin-polarised): 25 s on 16 vCPUs (Intel Xeon).", "PBEsol+U search for the lowest filling of the orbitals, 2 runs (12 atoms, 3×3×3 k-mesh, spin-polarised, light settings): 14 to 58 s each on 4 vCPUs (Intel Xeon).", "PBEsol+U relaxation (12 atoms, 288 k-points, spin-polarised, 6 steps): 16 s on 16 vCPUs (Intel Xeon).", "PBEsol+U single point with band energies, 6 runs (12 atoms, 672 k-points, spin-polarised): from 11 s (bands at 7 k-points) to 88 s (bands at 895 k-points) on 16 vCPUs, summing to 3.6 min.", "Together these used 95 vCPU-minutes."]}}